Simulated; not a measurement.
{"formula": "ZrNi", "space_group": "Cmcm", "property": "relaxed structure and formation energy", "method": {"name": "r²SCAN", "program": "dft", "known_error": "On alloys and other crystals with few anions or none in our tests, it missed measured formation enthalpies by 0.05 eV per atom and volumes by 1.5% on average."}, "notes": ["A learned potential took the relaxation's first steps, and DFT finished it. No distortion of lower symmetry was looked for, except any that an order of spins or orbitals brings, so the crystal may be unstable against one.", "The hull is built from a list of measured and predicted phases of these elements, in the same method. Most of those were relaxed by a learned potential and then loosely by DFT, which in a few left the potential's cell as it was.", "In our tests the cohesive energies of 22 transition metals missed by 0.4 eV per atom on average, and a compound carries its elements' errors in proportion.", "The states at the Fermi level are averaged over about 0.1 eV.", "The formation energy is relative to ω-Zr (lower in r²SCAN than its usual form) and ferromagnetic fcc Ni."], "structure": {"cell": {"a": 3.266, "b": 10.022, "c": 4.044}, "sites": [["Zr", "4c", 0, 0.1381, 0.25], ["Ni", "4c", 0, 0.4169, 0.25]], "relaxed_in": "r²SCAN", "before_relaxation": {"source": "a measured one from the Crystallography Open Database", "space_group": "Cmcm", "cell": {"a": 3.268, "b": 9.937, "c": 4.101}, "sites": [["Zr", "4c", 0, 0.1391, 0.25], ["Ni", "4c", 0, 0.4183, 0.25]]}}, "values": {"formation_energy_eV_per_atom": -0.456, "energy_above_hull_meV_per_atom": 0, "cohesive_energy_eV_per_atom": 5.63, "band_gap_eV": 0.0, "states_at_fermi_level_per_eV_per_atom": 0.49, "unenhanced_sommerfeld_coefficient_mJ_per_K2_per_mol_of_atoms": 1.15, "density_g_per_cm3": 7.52, "volume_Å3_per_atom": 16.54, "magnetic_order": "none", "dimensions_of_bonding": 3, "is_polar": false, "nearest_neighbours_Å": {"Ni–Ni": 2.62, "Zr–Ni": 2.66}, "neighbours": {"Zr": "7 Ni (4 at 2.66, 2 at 2.75 and 1 at 2.79 Å) and 8 Zr (2 at 3.27 and 6 at 3.43 Å)", "Ni": "2 Ni at 2.62 Å and 7 Zr (4 at 2.66, 2 at 2.75 and 1 at 2.79 Å)"}, "lowest_mixture_of_other_formulas": [{"formula": "Zr7Ni10", "space_group": "Cmce", "share_of_atoms": 0.654, "formation_energy_eV_per_atom": -0.432, "structure_is_from": "the Materials Project"}, {"formula": "Zr2Ni", "space_group": "I4/mcm", "share_of_atoms": 0.346, "formation_energy_eV_per_atom": -0.305, "structure_is_from": "the Materials Project"}], "energy_above_that_mixture_meV_per_atom": -68}, "measured": ["Measured at an unlisted temperature: a = 3.268 Å, b = 9.937 Å and c = 4.101 Å (Kirkpatrick et al., Acta Crystallographica 15, 252, 1962; COD 2310219). The relaxed volume is 0.6% smaller. In the measured cell, the relaxed fractional coordinates put every atom within 0.02 Å of its measured place.", "The measured enthalpy of formation is −0.523 ± 0.016 eV per atom, by direct synthesis calorimetry, taken here to be of the form with space group Cmcm (Guo and Kleppa, Journal of Alloys and Compounds, 1998).", "The measured melting point is 1533 K (quoted by Sirindil et al., Acta Crystallographica Section A: Foundations and Advances, 2018).", "A measured enthalpy of formation is usually for about 298 K, and from the elements in their standard states. It includes zero-point motion and the heat that the compound and its elements take up from 0 K, which a calculated formation energy leaves out.", "Measured: Sommerfeld coefficient 2 mJ/(K²·mol of atoms) (CrB type).", "Measured: band gap 0 eV (CrB type, a metal, no gap).", "Measured: cohesive energy 5.88 eV per atom (B33 (CrB type)).", "Measured: formation enthalpy -101 kJ/mol (give or take 0.016, by direct synthesis calorimetry).", "Measured: formation enthalpy -101 kJ/mol, or -0.523 eV per atom (give or take 0.016, by direct synthesis calorimetry).", "Measured: formation enthalpy -97.1 kJ/mol (powder, calorimetry).", "Measured: volume 16.65 Å³/atom (diffraction)."], "notes_on_the_results": {"notes": ["Another structure of this formula, one built by analogy with a form of TiNi, in space group P2_1/m, is level with the crystal, and has nearly the same volume.", "The relaxed crystal is itself among the listed phases, one from the Materials Project, and the Materials Project or the COD lists a sample in its space group.", "No lower state came from starting with parallel or opposed spins."]}, "run_times": {"relaxation_and_ground_state": ["r²SCAN single point, 10 runs: from 3 s (4 atoms, 480 k-points, light settings) to 71 s (4 atoms, 480 k-points, spin-polarised, light settings) on 4 vCPUs, summing to 5.3 min.", "r²SCAN relaxation (4 atoms, 576 k-points, 6 steps): 35 s on 4 vCPUs (AMD EPYC).", "r²SCAN relaxation (4 atoms, 3,300 k-points, 8 steps): 44 s on 16 vCPUs (AMD EPYC).", "r²SCAN single point with band energies (4 atoms, 648 k-points, bands at 509 k-points): 11 s on 4 vCPUs (AMD EPYC).", "Together these used 36 vCPU-minutes."]}}